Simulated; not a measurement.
{"series": "on α-cristobalite SiO₂(101) with 4.9 single silanols per nm²: first GaL₃ binds at O–H and loses L as HL; and in this step H₂O replaces the grafted group's L with OH, releasing HL", "what_changes": "the ligand L", "about": "These values are gathered from the members' own records, and the series may have further members that aren't given here. A pair of members is compared in the methods that have both. The methods disagree on it if two put it in opposite orders, each by more than any stated margin, and it's otherwise too close to tell if one is within that margin. Signs are counted likewise. A percentage is null where the mean size is within the margin. Agreement between methods doesn't show that they're right.", "quantities": [{"quantity": "the barrier from the lowest earlier minimum on the surface to the saddle, in eV", "methods_and_checks": ["Plane-wave PAW DFT on slabs in the DFT code, with no zero-point terms. A learned potential proposed the structures, r²SCAN+rVV10 converged them, and any other method is a single point on those. This sort of step missed our check against measurements. Against 4 measured apparent activation energies, of silanes with silica's OH and of water with Al–CH₃, with zero-point terms added, r²SCAN+rVV10 was off by 0.27 eV on average (31% of their mean size), and too low in 2. On the same structures the error was 0.26 eV (30%) in HSE06-D3(BJ), 0.28 eV (33%) in rev-vdW-DF2, 0.48 eV (56%) in RPBE. Of 5 differences over 0.3 eV between those cases, r²SCAN+rVV10 had the right sign in 3, and was off by 0.45 eV (55%) on average. One reference was measured in supercritical CO₂, and one is our slope through two measured rates. No barrier of a metal precursor, or on a nitride, was checked. As a rough test of energies, one molecule's ligand exchanges in r²SCAN+rVV10 released this share of a whole cycle's measured heat, which includes the film's condensation: 72% for Al₂O₃. RPBE has no dispersion term, so can put a state that dispersion binds, as it does a large adsorbed molecule, far too high. The methods' agreement is therefore also counted without it. A value “on a cluster” is a hybrid's on the slab, corrected to the named method on a cluster that is cut from it, and so isn't independent of that hybrid's."], "members": [{"member": "Et", "r²SCAN+rVV10": 1.14, "CCSD(T) on a cluster": 1.41, "HSE06-D3(BJ)": 1.24, "rev-vdW-DF2": 1.1, "RPBE": 1.21, "ωB97M-V": 1.4}, {"member": "Me", "r²SCAN+rVV10": 1.16, "CCSD(T) on a cluster": 1.47, "HSE06-D3(BJ)": 1.29, "rev-vdW-DF2": 1.15, "RPBE": 1.3, "ωB97M-V": 1.44}], "agreement": {"margin": 0.03, "all methods but CCSD(T) on a cluster and RPBE": {"on_each_member's_sign": {"agree": 2, "disagree": 0}, "on_each_pair's_order": {"agree": 0, "disagree": 0, "too_close_to_tell": 1}}, "all methods": {"on_each_member's_sign": {"agree": 2, "disagree": 0}, "on_each_pair's_order": {"agree": 0, "disagree": 0, "too_close_to_tell": 1}}, "HSE06-D3(BJ) against r²SCAN+rVV10": {"on_each_member's_sign": {"agree": 2, "disagree": 0}, "on_each_pair's_order": {"agree": 0, "disagree": 0, "too_close_to_tell": 1}, "mean_difference": 0.115, "mean_absolute_difference_as_percent_of_the_mean_size": 10.0, "mean_absolute_difference_in_changes_between_members_as_percent_of_their_mean_size": null}, "rev-vdW-DF2 against r²SCAN+rVV10": {"on_each_member's_sign": {"agree": 2, "disagree": 0}, "on_each_pair's_order": {"agree": 0, "disagree": 0, "too_close_to_tell": 1}, "mean_difference": -0.025, "mean_absolute_difference_as_percent_of_the_mean_size": 2.2, "mean_absolute_difference_in_changes_between_members_as_percent_of_their_mean_size": null}, "ωB97M-V against r²SCAN+rVV10": {"on_each_member's_sign": {"agree": 2, "disagree": 0}, "on_each_pair's_order": {"agree": 0, "disagree": 0, "too_close_to_tell": 1}, "mean_difference": 0.27, "mean_absolute_difference_as_percent_of_the_mean_size": 23.5, "mean_absolute_difference_in_changes_between_members_as_percent_of_their_mean_size": null}, "CCSD(T) on a cluster against r²SCAN+rVV10": {"on_each_member's_sign": {"agree": 2, "disagree": 0}, "on_each_pair's_order": {"agree": 0, "disagree": 0, "too_close_to_tell": 1}, "mean_difference": 0.29, "mean_absolute_difference_as_percent_of_the_mean_size": 25.2, "mean_absolute_difference_in_changes_between_members_as_percent_of_their_mean_size": null}, "RPBE against r²SCAN+rVV10": {"on_each_member's_sign": {"agree": 2, "disagree": 0}, "on_each_pair's_order": {"agree": 0, "disagree": 0, "too_close_to_tell": 1}, "mean_difference": 0.105, "mean_absolute_difference_as_percent_of_the_mean_size": 9.1, "mean_absolute_difference_in_changes_between_members_as_percent_of_their_mean_size": null}}}, {"quantity": "the largest rise on the whole way from the reactants to the products, any desorption included, in eV", "methods_and_checks": ["Plane-wave PAW DFT on slabs in the DFT code, with no zero-point terms. A learned potential proposed the structures, r²SCAN+rVV10 converged them, and any other method is a single point on those. This sort of step missed our check against measurements. Against 4 measured apparent activation energies, of silanes with silica's OH and of water with Al–CH₃, with zero-point terms added, r²SCAN+rVV10 was off by 0.27 eV on average (31% of their mean size), and too low in 2. On the same structures the error was 0.26 eV (30%) in HSE06-D3(BJ), 0.28 eV (33%) in rev-vdW-DF2, 0.48 eV (56%) in RPBE. Of 5 differences over 0.3 eV between those cases, r²SCAN+rVV10 had the right sign in 3, and was off by 0.45 eV (55%) on average. One reference was measured in supercritical CO₂, and one is our slope through two measured rates. No barrier of a metal precursor, or on a nitride, was checked. As a rough test of energies, one molecule's ligand exchanges in r²SCAN+rVV10 released this share of a whole cycle's measured heat, which includes the film's condensation: 72% for Al₂O₃. RPBE has no dispersion term, so can put a state that dispersion binds, as it does a large adsorbed molecule, far too high. The methods' agreement is therefore also counted without it. A value “on a cluster” is a hybrid's on the slab, corrected to the named method on a cluster that is cut from it, and so isn't independent of that hybrid's."], "members": [{"member": "Et", "r²SCAN+rVV10": 1.14, "CCSD(T) on a cluster": 1.41, "HSE06-D3(BJ)": 1.24, "rev-vdW-DF2": 1.1, "RPBE": 1.21, "ωB97M-V": 1.4}, {"member": "Me", "r²SCAN+rVV10": 1.16, "CCSD(T) on a cluster": 1.47, "HSE06-D3(BJ)": 1.29, "rev-vdW-DF2": 1.15, "RPBE": 1.3, "ωB97M-V": 1.44}], "agreement": {"margin": 0.03, "all methods but CCSD(T) on a cluster and RPBE": {"on_each_member's_sign": {"agree": 2, "disagree": 0}, "on_each_pair's_order": {"agree": 0, "disagree": 0, "too_close_to_tell": 1}}, "all methods": {"on_each_member's_sign": {"agree": 2, "disagree": 0}, "on_each_pair's_order": {"agree": 0, "disagree": 0, "too_close_to_tell": 1}}, "HSE06-D3(BJ) against r²SCAN+rVV10": {"on_each_member's_sign": {"agree": 2, "disagree": 0}, "on_each_pair's_order": {"agree": 0, "disagree": 0, "too_close_to_tell": 1}, "mean_difference": 0.115, "mean_absolute_difference_as_percent_of_the_mean_size": 10.0, "mean_absolute_difference_in_changes_between_members_as_percent_of_their_mean_size": null}, "rev-vdW-DF2 against r²SCAN+rVV10": {"on_each_member's_sign": {"agree": 2, "disagree": 0}, "on_each_pair's_order": {"agree": 0, "disagree": 0, "too_close_to_tell": 1}, "mean_difference": -0.025, "mean_absolute_difference_as_percent_of_the_mean_size": 2.2, "mean_absolute_difference_in_changes_between_members_as_percent_of_their_mean_size": null}, "ωB97M-V against r²SCAN+rVV10": {"on_each_member's_sign": {"agree": 2, "disagree": 0}, "on_each_pair's_order": {"agree": 0, "disagree": 0, "too_close_to_tell": 1}, "mean_difference": 0.27, "mean_absolute_difference_as_percent_of_the_mean_size": 23.5, "mean_absolute_difference_in_changes_between_members_as_percent_of_their_mean_size": null}, "CCSD(T) on a cluster against r²SCAN+rVV10": {"on_each_member's_sign": {"agree": 2, "disagree": 0}, "on_each_pair's_order": {"agree": 0, "disagree": 0, "too_close_to_tell": 1}, "mean_difference": 0.29, "mean_absolute_difference_as_percent_of_the_mean_size": 25.2, "mean_absolute_difference_in_changes_between_members_as_percent_of_their_mean_size": null}, "RPBE against r²SCAN+rVV10": {"on_each_member's_sign": {"agree": 2, "disagree": 0}, "on_each_pair's_order": {"agree": 0, "disagree": 0, "too_close_to_tell": 1}, "mean_difference": 0.105, "mean_absolute_difference_as_percent_of_the_mean_size": 9.1, "mean_absolute_difference_in_changes_between_members_as_percent_of_their_mean_size": null}}}, {"quantity": "the saddle's energy from the gas, in eV", "methods_and_checks": ["Plane-wave PAW DFT on slabs in the DFT code, with no zero-point terms. A learned potential proposed the structures, r²SCAN+rVV10 converged them, and any other method is a single point on those. This sort of step missed our check against measurements. Against 4 measured apparent activation energies, of silanes with silica's OH and of water with Al–CH₃, with zero-point terms added, r²SCAN+rVV10 was off by 0.27 eV on average (31% of their mean size), and too low in 2. On the same structures the error was 0.26 eV (30%) in HSE06-D3(BJ), 0.28 eV (33%) in rev-vdW-DF2, 0.48 eV (56%) in RPBE. Of 5 differences over 0.3 eV between those cases, r²SCAN+rVV10 had the right sign in 3, and was off by 0.45 eV (55%) on average. One reference was measured in supercritical CO₂, and one is our slope through two measured rates. No barrier of a metal precursor, or on a nitride, was checked. As a rough test of energies, one molecule's ligand exchanges in r²SCAN+rVV10 released this share of a whole cycle's measured heat, which includes the film's condensation: 72% for Al₂O₃. RPBE has no dispersion term, so can put a state that dispersion binds, as it does a large adsorbed molecule, far too high. The methods' agreement is therefore also counted without it. A value “on a cluster” is a hybrid's on the slab, corrected to the named method on a cluster that is cut from it, and so isn't independent of that hybrid's."], "members": [{"member": "Et", "r²SCAN+rVV10": 0.22, "CCSD(T) on a cluster": 0.56, "HSE06-D3(BJ)": 0.34, "rev-vdW-DF2": 0.31, "RPBE": 0.63, "ωB97M-V": 0.56}, {"member": "Me", "r²SCAN+rVV10": 0.28, "CCSD(T) on a cluster": 0.63, "HSE06-D3(BJ)": 0.39, "rev-vdW-DF2": 0.34, "RPBE": 0.67, "ωB97M-V": 0.61}], "agreement": {"margin": 0.03, "all methods but CCSD(T) on a cluster and RPBE": {"on_each_member's_sign": {"agree": 2, "disagree": 0}, "on_each_pair's_order": {"agree": 0, "disagree": 0, "too_close_to_tell": 1}}, "all methods": {"on_each_member's_sign": {"agree": 2, "disagree": 0}, "on_each_pair's_order": {"agree": 0, "disagree": 0, "too_close_to_tell": 1}}, "HSE06-D3(BJ) against r²SCAN+rVV10": {"on_each_member's_sign": {"agree": 2, "disagree": 0}, "on_each_pair's_order": {"agree": 1, "disagree": 0}, "mean_difference": 0.115, "mean_absolute_difference_as_percent_of_the_mean_size": 46.0, "mean_absolute_difference_in_changes_between_members_as_percent_of_their_mean_size": 16.7}, "rev-vdW-DF2 against r²SCAN+rVV10": {"on_each_member's_sign": {"agree": 2, "disagree": 0}, "on_each_pair's_order": {"agree": 0, "disagree": 0, "too_close_to_tell": 1}, "mean_difference": 0.075, "mean_absolute_difference_as_percent_of_the_mean_size": 30.0, "mean_absolute_difference_in_changes_between_members_as_percent_of_their_mean_size": 50.0}, "ωB97M-V against r²SCAN+rVV10": {"on_each_member's_sign": {"agree": 2, "disagree": 0}, "on_each_pair's_order": {"agree": 1, "disagree": 0}, "mean_difference": 0.335, "mean_absolute_difference_as_percent_of_the_mean_size": 134.0, "mean_absolute_difference_in_changes_between_members_as_percent_of_their_mean_size": 16.7}, "CCSD(T) on a cluster against r²SCAN+rVV10": {"on_each_member's_sign": {"agree": 2, "disagree": 0}, "on_each_pair's_order": {"agree": 1, "disagree": 0}, "mean_difference": 0.345, "mean_absolute_difference_as_percent_of_the_mean_size": 138.0, "mean_absolute_difference_in_changes_between_members_as_percent_of_their_mean_size": 16.7}, "RPBE against r²SCAN+rVV10": {"on_each_member's_sign": {"agree": 2, "disagree": 0}, "on_each_pair's_order": {"agree": 1, "disagree": 0}, "mean_difference": 0.4, "mean_absolute_difference_as_percent_of_the_mean_size": 160.0, "mean_absolute_difference_in_changes_between_members_as_percent_of_their_mean_size": 33.3}}}, {"quantity": "the adsorption energy, in eV", "methods_and_checks": ["Plane-wave PAW DFT on slabs in the DFT code, with no zero-point terms. A learned potential proposed the structures, r²SCAN+rVV10 converged them, and any other method is a single point on those. This sort of step missed our check against measurements. Against 4 measured apparent activation energies, of silanes with silica's OH and of water with Al–CH₃, with zero-point terms added, r²SCAN+rVV10 was off by 0.27 eV on average (31% of their mean size), and too low in 2. On the same structures the error was 0.26 eV (30%) in HSE06-D3(BJ), 0.28 eV (33%) in rev-vdW-DF2, 0.48 eV (56%) in RPBE. Of 5 differences over 0.3 eV between those cases, r²SCAN+rVV10 had the right sign in 3, and was off by 0.45 eV (55%) on average. One reference was measured in supercritical CO₂, and one is our slope through two measured rates. No barrier of a metal precursor, or on a nitride, was checked. As a rough test of energies, one molecule's ligand exchanges in r²SCAN+rVV10 released this share of a whole cycle's measured heat, which includes the film's condensation: 72% for Al₂O₃. RPBE has no dispersion term, so can put a state that dispersion binds, as it does a large adsorbed molecule, far too high. The methods' agreement is therefore also counted without it. A value “on a cluster” is a hybrid's on the slab, corrected to the named method on a cluster that is cut from it, and so isn't independent of that hybrid's."], "members": [{"member": "Et", "note": "In its adsorbed state a bond of the surface's own has already changed.", "r²SCAN+rVV10": -0.91, "CCSD(T) on a cluster": -0.85, "HSE06-D3(BJ)": -0.9, "rev-vdW-DF2": -0.79, "RPBE": -0.58, "ωB97M-V": -0.84}, {"member": "Me", "note": "In its adsorbed state a bond of the surface's own has already changed.", "r²SCAN+rVV10": -0.89, "CCSD(T) on a cluster": -0.84, "HSE06-D3(BJ)": -0.9, "rev-vdW-DF2": -0.81, "RPBE": -0.63, "ωB97M-V": -0.83}], "agreement": {"margin": 0.03, "all methods but CCSD(T) on a cluster and RPBE": {"on_each_member's_sign": {"agree": 2, "disagree": 0}, "on_each_pair's_order": {"agree": 0, "disagree": 0, "too_close_to_tell": 1}}, "all methods": {"on_each_member's_sign": {"agree": 2, "disagree": 0}, "on_each_pair's_order": {"agree": 0, "disagree": 0, "too_close_to_tell": 1}}, "HSE06-D3(BJ) against r²SCAN+rVV10": {"on_each_member's_sign": {"agree": 2, "disagree": 0}, "on_each_pair's_order": {"agree": 0, "disagree": 0, "too_close_to_tell": 1}, "mean_difference": 0.0, "mean_absolute_difference_as_percent_of_the_mean_size": 1.1, "mean_absolute_difference_in_changes_between_members_as_percent_of_their_mean_size": null}, "rev-vdW-DF2 against r²SCAN+rVV10": {"on_each_member's_sign": {"agree": 2, "disagree": 0}, "on_each_pair's_order": {"agree": 0, "disagree": 0, "too_close_to_tell": 1}, "mean_difference": 0.1, "mean_absolute_difference_as_percent_of_the_mean_size": 11.1, "mean_absolute_difference_in_changes_between_members_as_percent_of_their_mean_size": null}, "ωB97M-V against r²SCAN+rVV10": {"on_each_member's_sign": {"agree": 2, "disagree": 0}, "on_each_pair's_order": {"agree": 0, "disagree": 0, "too_close_to_tell": 1}, "mean_difference": 0.065, "mean_absolute_difference_as_percent_of_the_mean_size": 7.2, "mean_absolute_difference_in_changes_between_members_as_percent_of_their_mean_size": null}, "CCSD(T) on a cluster against r²SCAN+rVV10": {"on_each_member's_sign": {"agree": 2, "disagree": 0}, "on_each_pair's_order": {"agree": 0, "disagree": 0, "too_close_to_tell": 1}, "mean_difference": 0.055, "mean_absolute_difference_as_percent_of_the_mean_size": 6.1, "mean_absolute_difference_in_changes_between_members_as_percent_of_their_mean_size": null}, "RPBE against r²SCAN+rVV10": {"on_each_member's_sign": {"agree": 2, "disagree": 0}, "on_each_pair's_order": {"agree": 0, "disagree": 0, "too_close_to_tell": 1}, "mean_difference": 0.295, "mean_absolute_difference_as_percent_of_the_mean_size": 32.8, "mean_absolute_difference_in_changes_between_members_as_percent_of_their_mean_size": null}}}, {"quantity": "the reaction energy, in eV", "methods_and_checks": ["Plane-wave PAW DFT on slabs in the DFT code, with no zero-point terms. A learned potential proposed the structures, r²SCAN+rVV10 converged them, and any other method is a single point on those. This sort of step missed our check against measurements. Against 4 measured apparent activation energies, of silanes with silica's OH and of water with Al–CH₃, with zero-point terms added, r²SCAN+rVV10 was off by 0.27 eV on average (31% of their mean size), and too low in 2. On the same structures the error was 0.26 eV (30%) in HSE06-D3(BJ), 0.28 eV (33%) in rev-vdW-DF2, 0.48 eV (56%) in RPBE. Of 5 differences over 0.3 eV between those cases, r²SCAN+rVV10 had the right sign in 3, and was off by 0.45 eV (55%) on average. One reference was measured in supercritical CO₂, and one is our slope through two measured rates. No barrier of a metal precursor, or on a nitride, was checked. As a rough test of energies, one molecule's ligand exchanges in r²SCAN+rVV10 released this share of a whole cycle's measured heat, which includes the film's condensation: 72% for Al₂O₃. RPBE has no dispersion term, so can put a state that dispersion binds, as it does a large adsorbed molecule, far too high. The methods' agreement is therefore also counted without it. A value “on a cluster” is a hybrid's on the slab, corrected to the named method on a cluster that is cut from it, and so isn't independent of that hybrid's."], "members": [{"member": "Et", "r²SCAN+rVV10": -1.19, "HSE06-D3(BJ)": -1.1, "rev-vdW-DF2": -1.1, "RPBE": -1.32, "ωB97M-V": -1.09}, {"member": "Me", "r²SCAN+rVV10": -1.16, "HSE06-D3(BJ)": -1.08, "rev-vdW-DF2": -1.09, "RPBE": -1.12, "ωB97M-V": -1.07}], "agreement": {"margin": 0.03, "all methods but RPBE": {"on_each_member's_sign": {"agree": 2, "disagree": 0}, "on_each_pair's_order": {"agree": 0, "disagree": 0, "too_close_to_tell": 1}}, "all methods": {"on_each_member's_sign": {"agree": 2, "disagree": 0}, "on_each_pair's_order": {"agree": 0, "disagree": 0, "too_close_to_tell": 1}}, "HSE06-D3(BJ) against r²SCAN+rVV10": {"on_each_member's_sign": {"agree": 2, "disagree": 0}, "on_each_pair's_order": {"agree": 0, "disagree": 0, "too_close_to_tell": 1}, "mean_difference": 0.085, "mean_absolute_difference_as_percent_of_the_mean_size": 7.2, "mean_absolute_difference_in_changes_between_members_as_percent_of_their_mean_size": 33.3}, "rev-vdW-DF2 against r²SCAN+rVV10": {"on_each_member's_sign": {"agree": 2, "disagree": 0}, "on_each_pair's_order": {"agree": 0, "disagree": 0, "too_close_to_tell": 1}, "mean_difference": 0.08, "mean_absolute_difference_as_percent_of_the_mean_size": 6.8, "mean_absolute_difference_in_changes_between_members_as_percent_of_their_mean_size": 66.7}, "ωB97M-V against r²SCAN+rVV10": {"on_each_member's_sign": {"agree": 2, "disagree": 0}, "on_each_pair's_order": {"agree": 0, "disagree": 0, "too_close_to_tell": 1}, "mean_difference": 0.095, "mean_absolute_difference_as_percent_of_the_mean_size": 8.1, "mean_absolute_difference_in_changes_between_members_as_percent_of_their_mean_size": 33.3}, "RPBE against r²SCAN+rVV10": {"on_each_member's_sign": {"agree": 2, "disagree": 0}, "on_each_pair's_order": {"agree": 0, "disagree": 0, "too_close_to_tell": 1}, "mean_difference": -0.045, "mean_absolute_difference_as_percent_of_the_mean_size": 7.2, "mean_absolute_difference_in_changes_between_members_as_percent_of_their_mean_size": 566.7}}}]}